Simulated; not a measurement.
{"material": "Cu₃Au(111) on Nb-ended Nb₂AlC(0001) (211 MAX structure)", "family": "metal films on conducting carbides and nitrides", "design": {"metal": "Cu3Au(111)", "substrate": "Nb2AlC(0001):Nb"}, "interface": "Cu₃Au(111) on Nb-ended Nb₂AlC(0001) (211 MAX structure)", "metal_structure": "L1₂", "model": "A clean film on a clean face, at 0 K. It is strained to a common cell with at least six of its atoms to a layer, and never to a smaller one or a multiple of that, even where the two lattices match, so it usually meets the face at many different sites. The work of adhesion is the work to part them, or twice the metal's surface energy if that is less. The contact angle follows from it by the Young–Dupré equation.", "method": "r²SCAN+rVV10 with PAW at 450 eV, in the DFT code. The learned potential PET-MAD searched for the face's reconstruction and the film's placing, and DFT relaxed the lowest that it found, with the ceramic's lower half held and the film's outer layers rigid. There is no dipole correction. Each material's crystal and surface energy, and an insulator's band edges, were calculated once beforehand, and aren't among this design's timed runs.", "check_against_measurements": {"summary": "The work of adhesion was compared with published wetting, mostly read at second hand (Samsonov 1980, Xiao 1996, Nicholas 1998, Frage 2002, and others). Nearly all is of liquid drops, whose works were divided by 0.78, the median ratio of the liquids' measured tensions to the calculated surface energies. Only six pairs on these crystals were scored, too few for a verdict. Changes between Ag, Cu, Co and Ni on TiN were 0.89 J/m² off, against 1.68 for predicting none. The one change of substrate was 2.7 J/m² off, against a single doubtful angle for Co on ZrN, so the least change is supported only for a change of metal. On TiN and TiC, Ag, Cu, Co and Sn came out 0.5 to 1.2 J/m² too high. Pairs that reacted in the laboratory or were disputed were left out, though some are allowed here, such as Co on TiC. The angle was not scored, and the height is unchecked. Those six are all on the rock salt structure. Two that were found later, Cu on Mo₂C and Ag on Ti₂SnC, were missed by 0.1 and 0.2 J/m². The second was calculated to wet fully, so its value is just twice silver's surface energy. The other structures are unchecked, as are films of Sb, Bi and compounds.", "properties": {"work of adhesion": {"bar": "missed, with an error in a change of 1.30 J/m² where at most 0.45 was allowed, on 4 independent changes where 8 were needed", "least_change_taken_as_resolved": "1.5 J/m²"}}}, "warnings": ["This face's ending names its highest atoms, or an ionic crystal's highest cation, which needn't make up its whole outer plane.", "The film is perfectly ordered, and none of its elements is let gather at a face. Its contact angle is only formal."], "work_of_adhesion_J_per_m2": 3.26, "work_to_part_J_per_m2": 4.17, "work_to_part_before_sides_relax_J_per_m2": 4.45, "work_to_part_by_PET_MAD_J_per_m2": 3.66, "given_back_as_sides_relax_J_per_m2": {"film": 0.23, "ceramic": 0.05}, "contact_angle_degrees": 0, "metal_surface_energy_J_per_m2": 1.63, "ceramic_surface_energy_mean_of_both_faces_J_per_m2": 2.66, "first_layer_above_highest_ceramic_atom_angstrom": 2.26, "first_layer_to_nearest_ceramic_atom": {"Au–Nb": {"least_angstrom": 2.72, "mean_angstrom": 2.76, "film_atoms": 6, "film_atoms_near_the_least": 6, "near_means_within_angstrom": 0.35}, "Au–C": {"least_angstrom": 3.57, "mean_angstrom": 3.64, "film_atoms": 6, "film_atoms_near_the_least": 6, "near_means_within_angstrom": 0.35}, "Au–Al": {"least_angstrom": 7.17, "mean_angstrom": 7.19, "film_atoms": 6, "film_atoms_near_the_least": 6, "near_means_within_angstrom": 0.35}, "Cu–Nb": {"least_angstrom": 2.58, "mean_angstrom": 2.66, "film_atoms": 18, "film_atoms_near_the_least": 18, "near_means_within_angstrom": 0.35}, "Cu–C": {"least_angstrom": 3.38, "mean_angstrom": 3.72, "film_atoms": 18, "film_atoms_near_the_least": 11, "near_means_within_angstrom": 0.35}, "Cu–Al": {"least_angstrom": 6.97, "mean_angstrom": 7.17, "film_atoms": 18, "film_atoms_near_the_least": 15, "near_means_within_angstrom": 0.35}}, "in_the_top_angstrom_of_a_cell_of_the_bare_face": "1 Nb", "area_angstrom2": 141.4, "film_principal_strains": [0.051, -0.0625], "angle_as_laid_between_film_shortest_in_plane_bond_and_face_shortest_repeat_degrees": 24.5, "k_mesh": [5, 1, 1], "crystals": ["Nb₂AlC is indexed in P63/mmc, with a = 3.099 Å, c = 13.924 Å, as DFT relaxed it. It started from the Materials Project's entry mp-996162, which PET-MAD relaxed first.", "Cu₃Au is indexed in Pm-3m, with a = 3.716 Å, as DFT relaxed it. It started from the Crystallography Open Database's entry 9013496, which PET-MAD relaxed first."], "structure_relaxed_by_PET_MAD": {"cell_angstrom": [[4.648, 2.684, 0.0], [-15.495, 21.47, 0.0], [0.0, 0.0, 31.589]], "elements": ["Nb", "Nb", "Nb", "Nb", "Nb", "Nb", "Nb", "Nb", "Nb", "Nb", "Nb", "Nb", "Nb", "Nb", "Nb", "Nb", "Nb", "C", "C", "C", "C", "C", "C", "C", "C", "C", "C", "C", "C", "C", "C", "C", "C", "C", "Nb", "Nb", "Nb", "Nb", "Nb", "Nb", "Nb", "Nb", "Nb", "Nb", "Nb", "Nb", "Nb", "Nb", "Nb", "Nb", "Nb", "Al", "Al", "Al", "Al", "Al", "Al", "Al", "Al", "Al", "Al", "Al", "Al", "Al", "Al", "Al", "Al", "Al", "Nb", "Nb", "Nb", "Nb", "Nb", "Nb", "Nb", "Nb", "Nb", "Nb", "Nb", "Nb", "Nb", "Nb", "Nb", "Nb", "Nb", "C", "C", "C", "C", "C", "C", "C", "C", "C", "C", "C", "C", "C", "C", "C", "C", "C", "Nb", "Nb", "Nb", "Nb", "Nb", "Nb", "Nb", "Nb", "Nb", "Nb", "Nb", "Nb", "Nb", "Nb", "Nb", "Nb", "Nb", "Al", "Al", "Al", "Al", "Al", "Al", "Al", "Al", "Al", "Al", "Al", "Al", "Al", "Al", "Al", "Al", "Al", "Cu", "Cu", "Cu", "Cu", "Cu", "Cu", "Cu", "Cu", "Cu", "Cu", "Cu", "Cu", "Cu", "Cu", "Cu", "Cu", "Cu", "Cu", "Au", "Au", "Au", "Au", "Au", "Au", "Cu", "Cu", "Cu", "Cu", "Cu", "Cu", "Cu", "Cu", "Cu", "Cu", "Cu", "Cu", "Cu", "Cu", "Cu", "Cu", "Cu", "Cu", "Au", "Au", "Au", "Au", "Au", "Au", "Cu", "Cu", "Cu", "Cu", "Cu", "Cu", "Cu", "Cu", "Cu", "Cu", "Cu", "Cu", "Cu", "Cu", "Cu", "Cu", "Cu", "Cu", "Au", "Au", "Au", "Au", "Au", "Au", "Cu", "Cu", "Cu", "Cu", "Cu", "Cu", "Cu", "Cu", "Cu", "Cu", "Cu", "Cu", "Cu", "Cu", "Cu", "Cu", "Cu", "Cu", "Au", "Au", "Au", "Au", "Au", "Au"], "positions_angstrom": [[-12.416, 19.654, 17.16], [-10.897, 16.979, 17.155], [-9.283, 19.691, 17.234], [-9.27, 14.33, 17.214], [-7.743, 16.975, 17.186], [-7.699, 11.613, 17.2], [-6.138, 14.36, 17.227], [-6.216, 8.963, 17.244], [-4.679, 11.614, 17.191], [-0.009, 8.965, 17.168], [-3.074, 8.922, 17.151], [1.583, 6.271, 17.163], [-1.578, 6.266, 17.258], [3.069, 3.545, 17.221], [0.0, 3.597, 17.174], [-10.874, 22.357, 17.162], [-13.916, 22.385, 17.208], [-12.409, 21.46, 15.949], [-10.84, 18.785, 15.97], [-9.314, 21.454, 15.945], [-9.3, 16.098, 15.957], [-7.77, 18.773, 15.936], [-7.714, 13.431, 16.015], [-6.181, 16.105, 15.972], [-6.191, 10.718, 15.941], [-4.624, 13.415, 15.989], [-4.662, 8.063, 15.967], [-3.092, 10.744, 15.979], [-3.091, 5.376, 15.961], [-1.541, 8.035, 15.944], [-1.541, 2.665, 15.971], [-0.009, 5.383, 15.984], [-10.847, 24.163, 15.991], [1.546, 2.678, 15.952], [-10.852, 20.564, 14.696], [-9.303, 17.887, 14.701], [-12.406, 17.886, 14.691], [-7.733, 15.197, 14.711], [-10.838, 15.194, 14.703], [-6.185, 12.541, 14.718], [-4.623, 15.21, 14.722], [-4.643, 9.839, 14.704], [-3.092, 12.523, 14.706], [-3.093, 7.15, 14.696], [-1.547, 9.852, 14.7], [-1.541, 4.478, 14.703], [-0.001, 7.149, 14.707], [-0.005, 1.781, 14.709], [1.552, 4.472, 14.704], [-13.957, 20.579, 14.701], [-12.397, 23.261, 14.697], [-12.405, 19.681, 12.446], [-10.85, 16.991, 12.447], [-9.302, 19.676, 12.446], [-9.29, 14.308, 12.454], [-7.747, 16.991, 12.451], [-7.742, 11.635, 12.454], [-6.188, 14.317, 12.456], [-6.198, 8.95, 12.449], [-4.65, 11.635, 12.451], [-0.003, 8.945, 12.448], [-3.099, 8.948, 12.448], [1.549, 6.263, 12.45], [-1.549, 6.261, 12.449], [3.096, 3.58, 12.449], [-0.002, 3.577, 12.45], [-10.852, 22.364, 12.447], [1.544, 0.896, 12.448], [-10.846, 20.576, 10.206], [-9.297, 17.892, 10.206], [-12.396, 17.892, 10.206], [-7.747, 15.208, 10.206], [-10.846, 15.208, 10.206], [-6.198, 12.524, 10.206], [-4.648, 15.208, 10.206], [-4.648, 9.84, 10.206], [-3.099, 12.524, 10.206], [-3.099, 7.157, 10.206], [-1.55, 9.84, 10.206], [-1.55, 4.473, 10.206], [0.0, 7.157, 10.206], [0.0, 1.789, 10.206], [1.55, 4.473, 10.206], [-13.945, 20.576, 10.206], [3.099, 1.789, 10.206], [-12.395, 21.471, 8.96], [-10.845, 18.787, 8.96], [-9.296, 21.471, 8.96], [-9.296, 16.103, 8.96], [-7.746, 18.787, 8.96], [-7.746, 13.419, 8.96], [-6.197, 16.103, 8.96], [-6.197, 10.736, 8.96], [-4.647, 13.419, 8.96], [-4.647, 8.052, 8.96], [-3.098, 10.736, 8.96], [-3.098, 5.368, 8.96], [-1.548, 8.052, 8.96], [-1.548, 2.684, 8.96], [0.001, 5.368, 8.96], [0.001, 0.0, 8.96], [1.551, 2.684, 8.96], [-12.393, 19.682, 7.708], [-10.844, 16.998, 7.708], [-9.294, 19.682, 7.708], [-9.294, 14.315, 7.708], [-7.745, 16.998, 7.708], [-7.745, 11.631, 7.708], [-6.195, 14.315, 7.708], [-6.195, 8.947, 7.708], [-4.646, 11.631, 7.708], [0.003, 8.947, 7.708], [-3.096, 8.947, 7.708], [1.552, 6.263, 7.708], [-1.547, 6.263, 7.708], [3.102, 3.58, 7.708], [0.003, 3.58, 7.708], [-10.844, 22.366, 7.708], [-13.943, 22.366, 7.708], [-10.846, 20.576, 5.5], [-9.297, 17.892, 5.5], [-12.396, 17.892, 5.5], [-7.747, 15.208, 5.5], [-10.846, 15.208, 5.5], [-6.198, 12.524, 5.5], [-4.648, 15.208, 5.5], [-4.648, 9.841, 5.5], [-3.099, 12.524, 5.5], [-3.099, 7.157, 5.5], [-1.549, 9.841, 5.5], [-1.549, 4.473, 5.5], [0.0, 7.157, 5.5], [0.0, 1.789, 5.5], [1.55, 4.473, 5.5], [-13.945, 20.576, 5.5], [3.099, 1.789, 5.5], [-9.717, 24.334, 19.676], [-25.329, 40.862, 19.804], [-14.55, 31.658, 19.446], [-14.49, 26.622, 19.501], [-18.58, 39.232, 19.282], [-19.333, 34.073, 19.485], [-11.888, 25.63, 19.683], [-27.403, 42.216, 19.502], [-16.843, 32.498, 19.805], [-16.697, 27.707, 19.855], [-23.115, 40.023, 19.338], [-21.717, 34.669, 19.629], [-11.902, 23.179, 19.507], [-22.681, 42.359, 19.429], [-16.958, 30.135, 19.422], [-12.156, 28.016, 19.466], [-21.498, 38.386, 19.575], [-17.089, 34.993, 19.449], [-14.236, 24.168, 19.524], [-24.995, 43.339, 19.514], [-19.307, 31.523, 19.522], [-14.494, 29.164, 19.51], [-25.06, 38.274, 19.517], [-19.712, 36.625, 19.528], [-12.817, 24.332, 21.776], [-23.402, 43.543, 21.709], [-17.983, 31.482, 21.822], [-13.113, 29.25, 21.816], [-23.211, 38.592, 21.608], [-18.211, 36.38, 21.738], [-15.304, 25.47, 21.686], [-10.362, 23.165, 21.791], [-20.405, 32.671, 21.682], [-15.551, 30.443, 21.644], [-25.616, 39.632, 21.863], [-20.653, 37.495, 21.828], [-10.458, 25.695, 21.811], [-25.746, 42.209, 21.826], [-15.547, 32.921, 21.845], [-15.321, 27.986, 21.861], [-20.863, 39.888, 21.782], [-20.465, 35.101, 21.758], [-12.967, 26.793, 21.75], [-12.697, 21.863, 21.756], [-18.038, 33.937, 21.75], [-17.845, 29.032, 21.761], [-23.324, 41.066, 21.734], [-22.964, 36.148, 21.763], [-11.434, 26.836, 23.944], [-26.671, 43.386, 23.944], [-16.599, 33.993, 23.944], [-16.341, 29.072, 23.944], [-21.764, 41.15, 23.944], [-21.506, 36.229, 23.944], [-13.63, 23.034, 23.944], [-24.218, 42.268, 23.944], [-18.794, 30.191, 23.944], [-13.888, 27.954, 23.944], [-23.959, 37.348, 23.944], [-19.053, 35.111, 23.944], [-13.759, 25.494, 23.944], [-24.347, 44.728, 23.944], [-18.924, 32.651, 23.944], [-14.017, 30.414, 23.944], [-24.088, 39.808, 23.944], [-19.182, 37.571, 23.944], [-11.305, 24.376, 23.944], [-26.542, 40.926, 23.944], [-16.47, 31.533, 23.944], [-16.212, 26.612, 23.944], [-21.635, 38.689, 23.944], [-21.377, 33.769, 23.944], [-9.713, 24.45, 26.089], [-24.949, 41.0, 26.089], [-14.878, 31.607, 26.089], [-14.619, 26.687, 26.089], [-20.043, 38.764, 26.089], [-19.784, 33.844, 26.089], [-12.166, 25.569, 26.089], [-27.403, 42.119, 26.089], [-17.331, 32.725, 26.089], [-17.073, 27.805, 26.089], [-22.496, 39.882, 26.089], [-22.238, 34.962, 26.089], [-12.037, 23.109, 26.089], [-22.625, 42.342, 26.089], [-17.202, 30.265, 26.089], [-12.295, 28.029, 26.089], [-22.367, 37.422, 26.089], [-17.46, 35.186, 26.089], [-14.49, 24.227, 26.089], [-25.078, 43.461, 26.089], [-19.655, 31.384, 26.089], [-14.748, 29.147, 26.089], [-24.82, 38.54, 26.089], [-19.914, 36.304, 26.089]]}, "structure_relaxed_by_DFT": {"cell_angstrom": [[4.648, 2.684, 0.0], [-15.495, 21.47, 0.0], [0.0, 0.0, 31.589]], "elements": ["Nb", "Nb", "Nb", "Nb", "Nb", "Nb", "Nb", "Nb", "Nb", "Nb", "Nb", "Nb", "Nb", "Nb", "Nb", "Nb", "Nb", "C", "C", "C", "C", "C", "C", "C", "C", "C", "C", "C", "C", "C", "C", "C", "C", "C", "Nb", "Nb", "Nb", "Nb", "Nb", "Nb", "Nb", "Nb", "Nb", "Nb", "Nb", "Nb", "Nb", "Nb", "Nb", "Nb", "Nb", "Al", "Al", "Al", "Al", "Al", "Al", "Al", "Al", "Al", "Al", "Al", "Al", "Al", "Al", "Al", "Al", "Al", "Nb", "Nb", "Nb", "Nb", "Nb", "Nb", "Nb", "Nb", "Nb", "Nb", "Nb", "Nb", "Nb", "Nb", "Nb", "Nb", "Nb", "C", "C", "C", "C", "C", "C", "C", "C", "C", "C", "C", "C", "C", "C", "C", "C", "C", "Nb", "Nb", "Nb", "Nb", "Nb", "Nb", "Nb", "Nb", "Nb", "Nb", "Nb", "Nb", "Nb", "Nb", "Nb", "Nb", "Nb", "Al", "Al", "Al", "Al", "Al", "Al", "Al", "Al", "Al", "Al", "Al", "Al", "Al", "Al", "Al", "Al", "Al", "Cu", "Cu", "Cu", "Cu", "Cu", "Cu", "Cu", "Cu", "Cu", "Cu", "Cu", "Cu", "Cu", "Cu", "Cu", "Cu", "Cu", "Cu", "Au", "Au", "Au", "Au", "Au", "Au", "Cu", "Cu", "Cu", "Cu", "Cu", "Cu", "Cu", "Cu", "Cu", "Cu", "Cu", "Cu", "Cu", "Cu", "Cu", "Cu", "Cu", "Cu", "Au", "Au", "Au", "Au", "Au", "Au", "Cu", "Cu", "Cu", "Cu", "Cu", "Cu", "Cu", "Cu", "Cu", "Cu", "Cu", "Cu", "Cu", "Cu", "Cu", "Cu", "Cu", "Cu", "Au", "Au", "Au", "Au", "Au", "Au", "Cu", "Cu", "Cu", "Cu", "Cu", "Cu", "Cu", "Cu", "Cu", "Cu", "Cu", "Cu", "Cu", "Cu", "Cu", "Cu", "Cu", "Cu", "Au", "Au", "Au", "Au", "Au", "Au"], "positions_angstrom": [[-12.414, 19.66, 17.126], [-10.888, 16.989, 17.126], [-9.273, 19.702, 17.2], [-9.292, 14.35, 17.182], [-7.74, 16.993, 17.155], [-7.694, 11.622, 17.177], [-6.15, 14.354, 17.188], [-6.224, 8.97, 17.226], [-4.686, 11.622, 17.165], [-0.016, 8.954, 17.136], [-3.082, 8.917, 17.126], [1.573, 6.262, 17.141], [-1.589, 6.264, 17.235], [3.066, 3.547, 17.184], [-0.002, 3.59, 17.147], [-10.862, 22.354, 17.137], [-13.909, 22.383, 17.18], [-12.402, 21.465, 15.928], [-10.839, 18.789, 15.954], [-9.305, 21.46, 15.922], [-9.299, 16.109, 15.936], [-7.764, 18.784, 15.915], [-7.72, 13.437, 15.996], [-6.181, 16.115, 15.948], [-6.19, 10.725, 15.923], [-4.621, 13.423, 15.972], [-4.667, 8.062, 15.96], [-3.1, 10.742, 15.972], [-3.101, 5.371, 15.948], [-1.547, 8.035, 15.929], [-1.546, 2.67, 15.95], [-0.01, 5.378, 15.972], [-10.842, 24.16, 15.976], [1.542, 2.68, 15.933], [-10.848, 20.568, 14.683], [-9.301, 17.892, 14.688], [-12.402, 17.889, 14.671], [-7.731, 15.206, 14.706], [-10.838, 15.204, 14.684], [-6.184, 12.539, 14.703], [-4.625, 15.216, 14.713], [-4.649, 9.839, 14.7], [-3.093, 12.524, 14.706], [-3.099, 7.151, 14.689], [-1.554, 9.851, 14.692], [-1.55, 4.481, 14.695], [-0.008, 7.148, 14.699], [-0.004, 1.782, 14.701], [1.55, 4.473, 14.688], [-13.954, 20.581, 14.684], [-12.398, 23.263, 14.686], [-12.4, 19.683, 12.436], [-10.845, 16.993, 12.437], [-9.299, 19.678, 12.434], [-9.285, 14.309, 12.445], [-7.745, 16.99, 12.442], [-7.737, 11.631, 12.45], [-6.184, 14.32, 12.45], [-6.198, 8.952, 12.443], [-4.648, 11.632, 12.447], [-0.004, 8.942, 12.444], [-3.097, 8.945, 12.443], [1.552, 6.263, 12.443], [-1.549, 6.26, 12.441], [3.099, 3.579, 12.441], [-0.0, 3.575, 12.445], [-10.848, 22.363, 12.439], [1.548, 0.9, 12.44], [-10.846, 20.576, 10.206], [-9.297, 17.892, 10.206], [-12.396, 17.892, 10.206], [-7.747, 15.208, 10.206], [-10.846, 15.208, 10.206], [-6.198, 12.524, 10.206], [-4.648, 15.208, 10.206], [-4.648, 9.84, 10.206], [-3.099, 12.524, 10.206], [-3.099, 7.157, 10.206], [-1.55, 9.84, 10.206], [-1.55, 4.473, 10.206], [0.0, 7.157, 10.206], [0.0, 1.789, 10.206], [1.55, 4.473, 10.206], [-13.945, 20.576, 10.206], [3.099, 1.789, 10.206], [-12.395, 21.471, 8.96], [-10.845, 18.787, 8.96], [-9.296, 21.471, 8.96], [-9.296, 16.103, 8.96], [-7.746, 18.787, 8.96], [-7.746, 13.419, 8.96], [-6.197, 16.103, 8.96], [-6.197, 10.736, 8.96], [-4.647, 13.419, 8.96], [-4.647, 8.052, 8.96], [-3.098, 10.736, 8.96], [-3.098, 5.368, 8.96], [-1.548, 8.052, 8.96], [-1.548, 2.684, 8.96], [0.001, 5.368, 8.96], [0.001, 0.0, 8.96], [1.551, 2.684, 8.96], [-12.393, 19.682, 7.708], [-10.844, 16.998, 7.708], [-9.294, 19.682, 7.708], [-9.294, 14.315, 7.708], [-7.745, 16.998, 7.708], [-7.745, 11.631, 7.708], [-6.195, 14.315, 7.708], [-6.195, 8.947, 7.708], [-4.646, 11.631, 7.708], [0.003, 8.947, 7.708], [-3.096, 8.947, 7.708], [1.552, 6.263, 7.708], [-1.547, 6.263, 7.708], [3.102, 3.58, 7.708], [0.003, 3.58, 7.708], [-10.844, 22.366, 7.708], [-13.943, 22.366, 7.708], [-10.846, 20.576, 5.5], [-9.297, 17.892, 5.5], [-12.396, 17.892, 5.5], [-7.747, 15.208, 5.5], [-10.846, 15.208, 5.5], [-6.198, 12.524, 5.5], [-4.648, 15.208, 5.5], [-4.648, 9.841, 5.5], [-3.099, 12.524, 5.5], [-3.099, 7.157, 5.5], [-1.549, 9.841, 5.5], [-1.549, 4.473, 5.5], [0.0, 7.157, 5.5], [0.0, 1.789, 5.5], [1.55, 4.473, 5.5], [-13.945, 20.576, 5.5], [3.099, 1.789, 5.5], [-9.736, 24.338, 19.643], [-25.331, 40.864, 19.749], [-14.54, 31.67, 19.404], [-14.486, 26.626, 19.481], [-18.559, 39.221, 19.213], [-19.336, 34.108, 19.438], [-11.899, 25.651, 19.635], [-27.398, 42.245, 19.436], [-16.812, 32.487, 19.757], [-16.683, 27.716, 19.786], [-23.111, 40.058, 19.291], [-21.724, 34.637, 19.572], [-11.918, 23.195, 19.448], [-22.673, 42.375, 19.396], [-16.963, 30.13, 19.384], [-12.165, 28.032, 19.421], [-21.528, 38.396, 19.549], [-17.082, 34.963, 19.4], [-14.252, 24.171, 19.491], [-24.987, 43.348, 19.489], [-19.285, 31.557, 19.498], [-14.492, 29.177, 19.491], [-25.026, 38.272, 19.481], [-19.726, 36.652, 19.491], [-12.826, 24.331, 21.715], [-23.399, 43.546, 21.669], [-17.975, 31.482, 21.758], [-13.104, 29.253, 21.747], [-23.194, 38.596, 21.575], [-18.227, 36.377, 21.676], [-15.298, 25.467, 21.652], [-10.368, 23.161, 21.736], [-20.417, 32.68, 21.638], [-15.545, 30.451, 21.611], [-25.613, 39.62, 21.789], [-20.666, 37.488, 21.771], [-10.463, 25.694, 21.756], [-25.749, 42.208, 21.765], [-15.532, 32.928, 21.776], [-15.315, 27.984, 21.792], [-20.852, 39.885, 21.728], [-20.47, 35.099, 21.689], [-12.961, 26.795, 21.695], [-12.697, 21.865, 21.683], [-18.035, 33.935, 21.685], [-17.83, 29.034, 21.697], [-23.325, 41.07, 21.671], [-22.968, 36.145, 21.691], [-11.438, 26.83, 23.854], [-26.675, 43.38, 23.854], [-16.603, 33.986, 23.854], [-16.345, 29.066, 23.854], [-21.768, 41.143, 23.854], [-21.51, 36.223, 23.854], [-13.633, 23.028, 23.854], [-24.221, 42.262, 23.854], [-18.798, 30.184, 23.854], [-13.892, 27.948, 23.854], [-23.963, 37.341, 23.854], [-19.056, 35.105, 23.854], [-13.762, 25.488, 23.854], [-24.35, 44.722, 23.854], [-18.927, 32.645, 23.854], [-14.021, 30.408, 23.854], [-24.092, 39.801, 23.854], [-19.186, 37.565, 23.854], [-11.309, 24.37, 23.854], [-26.546, 40.92, 23.854], [-16.474, 31.526, 23.854], [-16.216, 26.606, 23.854], [-21.639, 38.683, 23.854], [-21.381, 33.763, 23.854], [-9.717, 24.444, 25.999], [-24.953, 40.994, 25.999], [-14.882, 31.601, 25.999], [-14.623, 26.681, 25.999], [-20.046, 38.758, 25.999], [-19.788, 33.837, 25.999], [-12.17, 25.562, 25.999], [-27.406, 42.112, 25.999], [-17.335, 32.719, 25.999], [-17.076, 27.799, 25.999], [-22.5, 39.876, 25.999], [-22.242, 34.956, 25.999], [-12.041, 23.102, 25.999], [-22.629, 42.336, 25.999], [-17.206, 30.259, 25.999], [-12.299, 28.022, 25.999], [-22.371, 37.416, 25.999], [-17.464, 35.179, 25.999], [-14.494, 24.22, 25.999], [-25.082, 43.454, 25.999], [-19.659, 31.377, 25.999], [-14.752, 29.141, 25.999], [-24.824, 38.534, 25.999], [-19.917, 36.298, 25.999]]}, "work_of_adhesion_is_capped": "The calculated work to part is larger than the metal's own work of cohesion, so the work of adhesion is the latter. The work to part is the interface's, and a margin of under about 0.1 J/m² doesn't settle which would break first.", "run_times": ["search of a film's placings with PET-MAD (232 atoms): 238 s on 16 vCPUs (AMD EPYC).", "r²SCAN+rVV10 relaxation of a slab (232 atoms): 284 s on 60 vCPUs (AMD EPYC).", "r²SCAN+rVV10 relaxation of a slab, 4 runs (96 to 136 atoms): 98 to 3,490 s each on 16 vCPUs (AMD EPYC, Intel Xeon)."]}